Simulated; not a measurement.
{"formula": "SrTiO3", "space_group": "Pm-3m", "property": "a dopant's or impurity's charge states, levels and formation energy", "of": {"defect": "interstitial Mn"}, "series": ["Guests between the atoms in SrTiO3 (Pm-3m)", "Mn between the atoms in different crystals"], "results": {"r²SCAN": {"method": {"name": "r²SCAN supercell at one k-point, searched from several starting structures in PBEsol, corrected for its size, and set against HSE06's band edges", "program": "VASP 6.6.1 for the supercells and the alignment of the band edges, and our DFT code for the host's permittivities, gap in HSE06 and competing phases, with our own scripts for the search, the relaxations and the size correction", "known_error": "As it's run here, against 10 measured levels of interstitials (all in Si or Ge), this method was 0.08 eV off on average, or 7% of the gap (18% at worst), where guessing mid-gap is 27% off. Any that it didn't find in the gap (2) count as at its edge. That passed our mark. The tests of the method as it's run here weren't blind: the calculation, and our rules for which values count, were refined after results on those cases had been seen, though nothing was fitted to them. Formation energies were checked only for 8 interstitial 3d metals in Si, and were 0.43 eV (16%) from measured ones on average, and mostly too low.", "formation_energies": "They are VASP's, all lowered by 0.27 eV, which is our DFT code's difference from it on single points at a charge of +3, each with its own elements. That is because VASP's PAW files here are lighter. At a charge of +5 the shifted energy still lies about 0.17 eV above our DFT code's."}, "values": {"host_band_gap_in_HSE06_eV": 3.33, "stable_charges": [7, 5, 4, 3, 2, 1], "further_charges_may_be_stable": true, "transition_levels": [{"charges": "+7/+5", "above_valence_band_eV": 0.04, "below_conduction_band_eV": 3.29}, {"charges": "+5/+4", "above_valence_band_eV": 0.29, "below_conduction_band_eV": 3.04}, {"charges": "+4/+3", "above_valence_band_eV": 0.72, "below_conduction_band_eV": 2.61}, {"charges": "+3/+2", "above_valence_band_eV": 2.3, "below_conduction_band_eV": 1.03}, {"charges": "+2/+1", "above_valence_band_eV": null, "below_conduction_band_eV": null}], "formation_energy_with_fermi_level_at_valence_band_top_eV": {"+7": -6.02, "+5": -5.94, "+4": -5.65, "+3": -4.93, "+2": -2.63, "+1": null}, "formation_energy_with_fermi_level_in_mid_gap_eV": 0.07, "growth_for_these_energies": {"favours_the_defect": "most", "chemical_potentials_from_elements_at_0_K_eV": {"Mn": 0.0}, "in_equilibrium_with": ["elemental Mn"]}, "unpaired_electrons": {"+7": null, "+5": null, "+4": 3, "+3": 4, "+2": 3}, "capture_of_a_carrier": {"charge_before": 2, "captures": "hole", "zero_phonon_line_eV": 2.3, "relaxation_energy_eV": 0.46, "mean_phonon_energy_meV": 76, "huang_rhys_factor": 6.1, "classical_barrier_to_nonradiative_capture_eV": 1.85, "emission_peak_if_radiative_eV": 1.84, "emission_width_at_300_K_eV": 0.46}}, "bader_charges": {"method": "Bader's partition of r²SCAN's density in our DFT code, on VASP's structures and spins, in units of e. They are usually much smaller than formal charges.", "by_the_cell's_charge": {"+7": {"guest": 1.9, "nearest_neighbours": [{"element": "O", "count": 5, "mean_charge": -0.99, "in_the_perfect_crystal": -1.32}]}, "+5": {"guest": 1.85, "nearest_neighbours": [{"element": "O", "count": 5, "mean_charge": -1.11, "in_the_perfect_crystal": -1.32}]}, "+4": {"guest": 1.77, "nearest_neighbours": [{"element": "O", "count": 5, "mean_charge": -1.19, "in_the_perfect_crystal": -1.32}]}, "+3": {"guest": 1.61, "nearest_neighbours": [{"element": "O", "count": 4, "mean_charge": -1.26, "in_the_perfect_crystal": -1.32}]}, "+2": {"guest": 1.23, "nearest_neighbours": [{"element": "O", "count": 4, "mean_charge": -1.29, "in_the_perfect_crystal": -1.32}]}}}, "second_code": {"method": "Our DFT code repeated the stable states in r²SCAN as single points on VASP's structures and spins, with its own PAW files and its own energies of the elements. It then searched each for a lower electronic state, with the spin free and the atoms held. The structures, the band edges, any change in a larger supercell and any hydrogen-like estimate are taken from the first calculation, so those aren't checked.", "levels_above_valence_band": {"(+5/+4)": {"VASP_eV": 0.29, "dft_eV": 0.36, "difference_as_percent_of_the_gap": 2.3}, "(+4/+3)": {"VASP_eV": 0.72, "dft_eV": 0.81, "difference_as_percent_of_the_gap": 2.7}, "(+3/+2)": {"VASP_eV": 2.3, "dft_eV": 2.35, "difference_as_percent_of_the_gap": 1.6}}, "formation_energy_from_the_elements_in_mid_gap": {"dft_eV": 0.07, "difference_as_percent": -79.7}, "search_by_charge": {"+7": "It found a state 0.48 eV below its first run, with opposed moments and no net spin.", "+5": "It found no state more than 0.05 eV lower.", "+4": "It found no state more than 0.05 eV lower.", "+3": "It found no state more than 0.05 eV lower.", "+2": "It found no state more than 0.05 eV lower."}}}, "HSE06": {"method": {"name": "HSE06 supercell at one k-point, with the atoms relaxed from where r²SCAN left them after a search in PBEsol, and also from where the other hybrid did, and corrected for its size", "program": "Our DFT code, after the semilocal runs in VASP 6.6.1, with our own scripts for the search, the relaxations and the size correction", "known_error": "As it's run here, against 9 measured levels of interstitials (all in Si or Ge), this method was 0.13 eV off on average, or 12% of the gap (28% at worst), where guessing mid-gap is 26% off. Any that it didn't find in the gap (2) count as at its edge. That missed our pass mark, since it lacked over a fifth of the levels. It gave no value for 1 more. The tests of the method as it's run here weren't blind: the calculation, and our rules for which values count, were refined after results on those cases had been seen, though nothing was fitted to them."}, "values": {"host_band_gap_eV": 3.33, "stable_charges": null, "transition_levels": [{"charges": "+7/+3", "above_valence_band_eV": null, "below_conduction_band_eV": null}, {"charges": "+3/+2", "above_valence_band_eV": null, "below_conduction_band_eV": null}, {"charges": "+2/+1", "above_valence_band_eV": null, "below_conduction_band_eV": null}, {"charges": "+1/0", "above_valence_band_eV": null, "below_conduction_band_eV": null}]}}, "DD-RSH-CAM": {"method": {"name": "DD-RSH-CAM supercell at one k-point, with the atoms relaxed from where r²SCAN left them after a search in PBEsol, and also from where the other hybrid did, and corrected for its size", "program": "Our DFT code, after the semilocal runs in VASP 6.6.1, with our own scripts for the search, the relaxations and the size correction", "known_error": "As it's run here, against 9 measured levels of interstitials (all in Si or Ge), this method was 0.23 eV off on average, or 20% of the gap (54% at worst), and mostly too high, where guessing mid-gap is 26% off. Any that it didn't find in the gap (2) count as at its edge. That missed our pass mark, since it lacked over a fifth of the levels. It gave no value for 1 more. The tests of the method as it's run here weren't blind: the calculation, and our rules for which values count, were refined after results on those cases had been seen, though nothing was fitted to them."}, "values": {"host_band_gap_eV": 4.27, "stable_charges": null, "transition_levels": [{"charges": "+7/+3", "above_valence_band_eV": null, "below_conduction_band_eV": null}, {"charges": "+3/+2", "above_valence_band_eV": null, "below_conduction_band_eV": null}, {"charges": "+2/+1", "above_valence_band_eV": null, "below_conduction_band_eV": null}, {"charges": "+1/0", "above_valence_band_eV": null, "below_conduction_band_eV": null}]}}}, "formation_energy_from_the_elements_in_mid_gap": {"about": "The guest comes from its element at 0 K, and any atom that it replaces returns to its own, so no compound limits their chemical potentials. The Fermi level is in the middle of HSE06's gap, and each method has its own lowest charge there. The elements have r²SCAN's structures and magnetic orders in each method, but for weak moments and moves worth under 0.05 eV, and any change that r²SCAN found in a larger supercell is added in each. Unless it's noted otherwise, the r²SCAN and rev-vdW-DF2 values are VASP's, shifted by our DFT code's difference from it on single points in r²SCAN. The HSE06 value comes from the same code and supercells as its levels, with no dispersion forces. The rev-vdW-DF2 value comes from single points in VASP on r²SCAN's structures and spins, at each charge within 0.5 eV of the lowest in r²SCAN. HSE06's and rev-vdW-DF2's formation energies haven't been checked against measurements. The shift of VASP's values is 0.27 eV downwards.", "r²SCAN": {"program": "VASP, shifted towards our DFT code", "charge": 3, "energy_eV": 0.07}, "HSE06": {"no_value": "It isn't settled in this method."}, "rev-vdW-DF2": {"program": "VASP, shifted towards our DFT code", "charge": 3, "energy_eV": 0.72}, "agreement": {"on_the_sign": "too near zero to tell", "spread_eV": 0.65, "spread_as_percent_of_the_mean_size": 165}}, "explaining_quantities": {"about": "These are for the first supercell, and the charges that came out stable, except those whose energy is only an estimate. Each functional relaxes from the last one's structure, and stops once it's predicted to gain under 8 meV more (16 in r²SCAN, after its first step), so distances may be a few hundredths of an Å off its own minimum, or still the last one's. One k-point can split bonds that should be equal, by as much as 6% for a soft centre in a narrow gap, and so a splitting of that size doesn't show a real distortion. A guest's move off its site may be false too. Orbitals are Kohn–Sham ones at the supercell's one k-point, which misses the band edges, and count from that functional's own valence-band top with no correction for the cell's charge, so they aren't transition levels. The nearest atoms needn't all be bonded.", "host_band_edges_on_r²SCAN's_structure_with_the_mean_potentials_aligned": {"r²SCAN": {"valence_band_top_eV": 0.0, "conduction_band_bottom_eV": 2.24}, "HSE06": {"valence_band_top_eV": -0.7, "conduction_band_bottom_eV": 2.63}}, "r²SCAN": {"moments_and_shares": "within VASP's atomic spheres", "by_charge": {"+7": {"is_settled": false, "nearest_atoms_Å": {"O": [1.69, 1.71, 1.74, 1.81, 1.85]}, "largest_move_of_a_host_atom_Å": 1.11, "the_cell's_moment_μB": 0, "highest_filled_orbital": {"eV": -0.4, "percent_on_the_guest": 6}, "lowest_empty_orbital": {"eV": -0.3, "percent_on_the_guest": 37}}, "+5": {"is_settled": false, "nearest_atoms_Å": {"O": [1.77, 1.78, 1.8, 1.85, 1.86]}, "largest_move_of_a_host_atom_Å": 1.08, "the_cell's_moment_μB": 2, "moment_on_the_guest_μB": 2.24, "highest_filled_orbital": {"eV": -0.33, "percent_on_the_guest": 3}, "lowest_empty_orbital": {"eV": -0.08, "percent_on_the_guest": 36}}, "+4": {"nearest_atoms_Å": {"O": [1.8, 1.8, 1.9, 1.9, 1.9]}, "largest_move_of_a_host_atom_Å": 1.04, "the_cell's_moment_μB": 3, "moment_on_the_guest_μB": 2.72, "highest_filled_orbital": {"eV": -0.25, "percent_on_the_guest": 11}, "lowest_empty_orbital": {"eV": 1.26, "percent_on_the_guest": 54}}, "+3": {"no_atom_moved_in_this_functional": true, "nearest_atoms_Å": {"O": [1.85, 1.85, 1.85, 1.85]}, "largest_move_of_a_host_atom_Å": 0.6, "the_cell's_moment_μB": 4, "moment_on_the_guest_μB": 3.46, "highest_filled_orbital": {"eV": -0.24, "percent_on_the_guest": 5}, "lowest_empty_orbital": {"eV": 1.66, "percent_on_the_guest": 82}}, "+2": {"no_atom_moved_in_this_functional": true, "nearest_atoms_Å": {"O": [1.88, 1.88, 1.88, 1.88]}, "largest_move_of_a_host_atom_Å": 0.6, "the_cell's_moment_μB": 3, "moment_on_the_guest_μB": 2.7, "highest_filled_orbital": {"eV": 1.94, "percent_on_the_guest": 83}, "lowest_empty_orbital": {"eV": 2.52, "percent_on_the_guest": 2}}}}, "HSE06": {"moments_and_shares": "Hirshfeld's and Voronoi's, in our DFT code", "by_charge": {"+7": {"is_settled": false, "nearest_atoms_Å": {"O": [1.79, 1.83, 1.83, 1.84]}, "largest_move_of_a_host_atom_Å": 0.62, "the_cell's_moment_μB": 4, "moment_on_the_guest_μB": 3.34, "highest_filled_orbital": {"eV": -0.15, "percent_on_the_guest": 2}, "lowest_empty_orbital": {"eV": 0.85, "percent_on_the_guest": 11}}, "+3": {"is_settled": false, "nearest_atoms_Å": {"O": [1.84, 1.84, 1.84, 1.84]}, "largest_move_of_a_host_atom_Å": 0.6, "the_cell's_moment_μB": 4, "moment_on_the_guest_μB": 3.45, "highest_filled_orbital": {"eV": -0.24, "percent_on_the_guest": 1}, "lowest_empty_orbital": {"eV": 3.29, "percent_on_the_guest": 73}}, "+2": {"is_settled": false, "nearest_atoms_Å": {"O": [1.89, 1.89, 1.89, 1.89]}, "largest_move_of_a_host_atom_Å": 0.61, "the_cell's_moment_μB": 3, "moment_on_the_guest_μB": 2.66, "highest_filled_orbital": {"eV": 1.75, "percent_on_the_guest": 78}, "lowest_empty_orbital": {"eV": 3.68, "percent_on_the_guest": 1}}}}, "DD-RSH-CAM": {"moments_and_shares": "Hirshfeld's and Voronoi's, in our DFT code", "by_charge": {"+7": {"is_settled": false, "nearest_atoms_Å": {"O": [1.8, 1.82, 1.84, 1.89]}, "largest_move_of_a_host_atom_Å": 0.65, "the_cell's_moment_μB": 4, "moment_on_the_guest_μB": 3.61, "highest_filled_orbital": {"eV": -0.13, "percent_on_the_guest": 0}, "lowest_empty_orbital": {"eV": 2.13, "percent_on_the_guest": 4}}, "+3": {"is_settled": false, "nearest_atoms_Å": {"O": [1.84, 1.84, 1.84, 1.84]}, "largest_move_of_a_host_atom_Å": 0.62, "the_cell's_moment_μB": 4, "moment_on_the_guest_μB": 3.62, "highest_filled_orbital": {"eV": -0.25, "percent_on_the_guest": 0}, "lowest_empty_orbital": {"eV": 4.62, "percent_on_the_guest": 48}}, "+2": {"is_settled": false, "nearest_atoms_Å": {"O": [1.88, 1.88, 1.88, 1.88]}, "largest_move_of_a_host_atom_Å": 0.61, "the_cell's_moment_μB": 3, "moment_on_the_guest_μB": 2.76, "highest_filled_orbital": {"eV": 1.84, "percent_on_the_guest": 79}, "lowest_empty_orbital": {"eV": 4.62, "percent_on_the_guest": 1}}, "+1": {"is_settled": false, "nearest_atoms_Å": {"O": [1.88, 1.88, 1.88, 1.88]}, "largest_move_of_a_host_atom_Å": 0.61, "the_cell's_moment_μB": 2, "moment_on_the_guest_μB": 2.75, "highest_filled_orbital": {"eV": 2.27, "percent_on_the_guest": 0}, "lowest_empty_orbital": {"eV": 4.6, "percent_on_the_guest": 1}}}}}, "structure": {"host": {"relaxed_in": "r²SCAN", "relaxed_by": "our DFT code", "cell": {"a": 3.907}, "sites": [["Sr", "1a", 0, 0, 0], ["Ti", "1b", 0.5, 0.5, 0.5], ["O", "3c", 0, 0.5, 0.5]], "starting_structure": "a measured one from the Crystallography Open Database"}, "defect_in_r²SCAN": {"supercell_vectors_Å": [[3.907, 7.813, 3.907], [3.907, 3.907, -7.813], [-3.907, 7.813, -3.907]], "the_16_nearest_atoms_from_the_guest_by_charge_Å": {"+7, not settled": [["O", -0.82, 0.32, 1.45], ["O", -0.79, -1.47, -0.35], ["O", 1.21, -0.88, 0.89], ["O", 0.02, 1.8, -0.25], ["O", -0.01, 0.22, -1.83], ["Sr", 2.41, 0.56, -0.57], ["Ti", -0.42, -1.8, 1.76], ["Sr", -2.64, 0.38, -0.47], ["Ti", -0.22, 2.44, 1.65], ["Ti", -0.25, -1.68, -2.46], ["O", 1.73, -1.62, -2.24], ["O", 1.75, 2.24, 1.62], ["Ti", -0.22, 2.36, -2.38], ["O", -2.24, -1.85, 1.77], ["O", -2.15, 2.39, 1.46], ["O", -2.2, -1.49, -2.53]], "+5, not settled": [["O", 0.8, -0.27, -1.56], ["O", 0.82, 1.55, 0.28], ["O", -1.18, 0.98, -0.94], ["O", 0.07, -0.21, 1.84], ["O", 0.06, -1.85, 0.19], ["Sr", -2.39, -0.55, 0.44], ["Ti", 0.5, 1.82, -1.81], ["Sr", 2.66, -0.33, 0.36], ["Ti", 0.3, 1.74, 2.33], ["Ti", 0.31, -2.36, -1.73], ["O", -1.64, 1.71, 2.15], ["O", -1.7, -2.16, -1.7], ["Ti", 0.26, -2.34, 2.28], ["O", 2.31, 1.94, -1.9], ["O", 2.23, -2.4, -1.57], ["O", 2.2, -2.11, 2.1]], "+4": [["O", 0.72, -0.26, -1.62], ["O", 0.76, 1.61, 0.27], ["O", -1.22, 1.05, -1.02], ["O", 0.06, -0.19, 1.89], ["O", 0.03, -1.89, 0.18], ["Sr", -2.42, -0.48, 0.39], ["Ti", 0.42, 1.83, -1.82], ["Sr", 2.63, -0.29, 0.33], ["Ti", 0.26, 1.75, 2.29], ["Ti", 0.27, -2.3, -1.74], ["Ti", 0.23, -2.28, 2.24], ["O", -1.69, 1.77, 2.11], ["O", -1.74, -2.12, -1.75], ["O", 2.27, 1.95, -1.91], ["O", 2.21, -2.37, -1.6], ["O", 2.18, -2.07, 2.07]], "+3": [["O", -0.07, -0.01, 1.85], ["O", -0.02, 1.85, -0.01], ["O", 0.02, -1.85, 0.01], ["O", 0.08, 0.0, -1.85], ["Sr", 2.55, 0.02, 0.03], ["Sr", -2.55, -0.03, -0.04], ["Ti", 0.02, 2.03, 2.02], ["Ti", -0.03, -2.03, -2.03], ["Ti", 0.02, -2.04, 2.04], ["Ti", -0.02, 2.03, -2.04], ["O", 1.97, 1.86, 1.89], ["O", -1.97, -1.86, -1.89], ["O", -1.97, 1.87, -1.97], ["O", 1.97, -1.88, 1.97], ["O", -1.94, 1.98, 1.94], ["O", 1.94, -1.98, -1.95]], "+2": [["O", -0.07, 0.0, 1.88], ["O", 0.08, 0.0, -1.88], ["O", -0.01, 1.88, -0.01], ["O", 0.01, -1.88, 0.01], ["Sr", -2.55, -0.03, -0.04], ["Sr", 2.55, 0.02, 0.04], ["Ti", 0.01, 2.0, 2.0], ["Ti", -0.02, -2.0, -2.0], ["Ti", 0.01, -2.01, 2.01], ["Ti", -0.02, 2.01, -2.01], ["O", -1.98, -1.87, -1.91], ["O", 1.98, 1.87, 1.91], ["O", -1.98, 1.88, -1.98], ["O", 1.98, -1.88, 1.98], ["O", -1.94, 1.99, 1.94], ["O", 1.95, -1.99, -1.94]]}}}, "notes": {"on all the methods": ["The perfect crystal gains by a distortion that a defect or a carrier set off in another calculation, so it is probably unstable at 0 K. These numbers count from the undistorted form, and a state whose cell has taken up that distortion comes out too low.", "Charges from +7 to +1 were calculated, in a supercell of 60 atoms whose images lie 9.6 Å apart. There, at one mean-value k-point, away from Γ, VASP relaxed 170 defect structures with PBEsol, and then, with r²SCAN, the best at each charge that the defect held. A relaxation stops, often at its first step in the second functional, once it is predicted to gain under 4 meV more in the first or 8 meV in the second (16 after its first step), and that gain is counted. One that runs out of steps may have up to 50 meV left. The size correction (after Kumagai and Oba) uses a static permittivity taken as over 200. In our DFT code's perturbation theory with r²SCAN a polar vibration is imaginary, at 91i cm⁻¹, so the crystal has no static permittivity of its own, and that vibration is taken as real and very soft. Of the structures in PBEsol, 108 began from random places, at charges of +7, +5, +4, +3 and +2, and six of these came to no usable end. An earlier best structure at each such charge was also relaxed further in PBEsol, towards a tolerance of 0.2 meV. Where PBEsol left other forms near the best there, the lowest few were relaxed in r²SCAN too. Last, five in PBEsol began from the best structure of a nearby charge. That stage, with its finds carried to nearby charges, lowered the first supercell's own state by 0.28 eV at +7, 1.08 eV at +5 and 1.05 eV at +4.", "With r²SCAN, VASP also ran the states that are stable or nearly so in a larger supercell, of 130 atoms whose images lie 12.4 Å apart, but at a charge of +5, a carrier that was held in the first cell didn't stay localised there by our test, which can be too strict. So they all keep the first cell's energies, of which that state's is less sure than usual.", "Only its likeliest places and some random ones were calculated, so a lower one may have been missed.", "A guest that takes a host atom's site, and leaves that atom between the others, can count as this defect too, but the search often misses such forms. The values aren't compared with those of the two as separate defects, which may cost less.", "Only the nearest neighbours are listed, so longer bonds may be left out.", "Every value leaves out spin–orbit coupling, which in r²SCAN narrows the host's gap by 0.02 eV (1%).", "The host was relaxed with its symmetry kept. On a coarser k-mesh that both codes took, VASP's gap with the supercell's PAW files differs from our DFT code's in HSE06 by −0.077 eV (−2.3%), and in DD-RSH-CAM by −0.089 eV (−2.1%). The conduction-band bottom is set by our DFT code's gap, so depths below it from VASP's cells would change by as much against VASP's own.", "DD-RSH-CAM's share of exact exchange comes from the electronic permittivity in r²SCAN, and wasn't made self-consistent. Fitted to the screening in the random-phase approximation on r²SCAN's bands, its inverse range is 1.43 Å⁻¹.", "The search can still miss a lower structure. In 91 settled defects of a random sample, twelve further random starting structures at each charge that they held lowered the least energy at some Fermi level by over 0.1 eV in 11, in r²SCAN's first supercell. The median of those falls was 0.4 eV (17% of the gap), and the largest 1.9 eV. Counting unstable charges too, 27 of 424 states fell by over 0.1 eV. This record's search had one more round than was tested there, and how often that still misses a structure wasn't measured.", "At a charge of +7, the search's last stage replaced its earlier state, for a gain of under 0.5 eV. That earlier state could still be the lower in a larger supercell or a hybrid.", "To scale any error here, 0.1 eV is 3% of this crystal's gap in HSE06. The tests and other runs of ours that the methods' notes cite mostly used earlier builds of the programs."], "on r²SCAN": ["At a charge of +7, r²SCAN in our DFT code has a state with opposed moments and no net spin that lies 0.48 eV lower on the same structure. It has a carrier in a wide orbital, which that functional's narrow gap favours, so it may be false.", "Aligned by the mean electrostatic potential, HSE06's valence-band top lies 0.70 eV below r²SCAN's, and its conduction-band bottom 0.39 eV above r²SCAN's, whose gap is 2.24 eV with the supercell's settings. Unless it is said below, a deep level stays put while those edges move, so its depth changes by that edge's shift.", "The level (+7/+5) is where those two charges cross, but the charge +6 may be stable between them, since no sure result came of the search for a distortion that traps its electron. The charge of +5 may not be stable at all, since the state at a charge of +6 may lie lower. The level (+2/+1) isn't given: a further electron may well be held like the one before it, but this method can't show how deeply. It isn't known whether the defect can turn negative.", "At a charge of +3, with four unpaired electrons and 91% of the atoms' spin on one Mn, it has 4 O at 1.85 Å. At a charge of +2, with three unpaired electrons and 92% of the atoms' spin on one Mn, it has 4 O at 1.88 Å. At a charge of +4, with three unpaired electrons and 91% of the atoms' spin on one Mn, it has 5 O at 1.80 to 1.90 Å, and one O atom has moved 1.0 Å towards it. At a charge of +5, with two unpaired electrons and 77% of the atoms' spin on one Mn, it has 5 O at 1.77 to 1.86 Å, and one O atom has moved 1.1 Å towards it. At a charge of +7, it has 5 O at 1.69 to 1.85 Å, and one O atom has moved 1.1 Å towards it.", "At a charge of +2 the defect can capture a hole from the valence-band top, which frees 2.30 eV. The atoms then move, by 0.8 amu^½ Å in mass-weighted distance, and give 0.46 eV to phonons, so the emission peaks at 1.84 eV. Of that relaxation, 0.23 eV is the correction for the cell's size, mostly for the ions' polarisation beyond it. The motion and its forces are only those within the cell. By the forces that set off that motion, the phonons' mean energy is 76 meV, and so the Huang–Rhys factor is 6.1. That makes the band 0.44 eV wide at half its height in the cold, and 0.46 eV at 300 K. The two states' parabolas cross 1.8 eV up, which is the classical barrier to capture without light. Any error in HSE06's gap passes into these energies. Stiff modes rule the phonons' mean energy, so the Huang–Rhys factor is a lower bound. This isn't the light of a transition within Mn's own d or f shells, which wasn't calculated. The hole is taken from its band's edge, though by this method it first traps itself in this crystal, by perhaps 0.15 eV, which would lower the zero-phonon line by as much. In our tests of an earlier version of this method in GaN, emission peaks were 0.15 to 0.9 eV too low, or 4 to 26% of its gap.", "Where Mn has a partly filled d or f shell, its levels are less sure, since r²SCAN misplaces such a shell. The spin isn't settled, since with four unpaired electrons the charge of +5 lies only about 0.01 eV higher than with two. At a charge of +7 a state with four unpaired electrons lay lowest in PBEsol, but had some of its charge in a band. So the one that was kept, with no unpaired electrons, may be an excited state, and that charge more stable than it seems. That near the valence-band top, and at so high a charge, (+5/+4) may not lie in the gap at all, given the error of the correction for the cell's size. At a charge of +7 the correction for the cell's size is 1.1 eV. It takes the charge as a point, and hasn't been tested here at so high a charge, so what rests on that state is less sure than usual. No sure result came of the search for a distortion that traps an electron at a charge of +7, so a lower state at a charge of +6 may have been missed.", "These further numbers aren't settled. States at a charge of +6 and +1 aren't counted, since some of the charge is in a band. If they are counted, then by r²SCAN's own states, at +7, +6, +5, +4, +3, +2 and +1, the metastable (+7/+6) lies 0.40 eV above the valence-band top, and (+2/+1) lies 0.37 eV inside the conduction band. A carrier in a wide orbital is counted from its band edge there, and moves with it from r²SCAN to HSE06. The energy of so spread an electron depends on the cell. At its one k-point, the perfect crystal's lowest empty level lies 0.39 eV above the conduction-band bottom. The energy of so spread a hole depends on the cell. At its one k-point, the perfect crystal's highest filled level lies 0.16 eV below the valence-band top.", "Whether a charge more negative than +1 is stable isn't known, since that turns on an energy that this method can't give.", "These numbers aren't settled, and are only for information. With the Fermi level at the valence-band top, the formation energy came out at 0.70 eV or less at a charge of +1 and 4.03 eV or less at 0. A bound isn't a run's energy, but that of the next charge with a weakly bound carrier added.", "With the Fermi level less than 1.64 eV above the valence-band top its energy is below zero, so it would form until it had pushed the Fermi level back.", "The level (+7/+5) lies inside r²SCAN's own valence band, and would leave the gap if it moved with that edge to HSE06's. The level (+5/+4) lies inside r²SCAN's own valence band, and would leave the gap if it moved with that edge to HSE06's. By this method, the last hole at a charge of +7 and +5 is bound hardly more deeply, if at all, than one that traps itself in the perfect crystal, which gains perhaps 0.15 eV with its self-interaction avoided. So it may belong or pass to the host, and those charges may not be stable. In such a compound of Ti, HSE06's gap may be too wide as well as too narrow, and the levels' depths err with it. The edges' error also passes into the formation energies of charged states, and of those with a shallow or localised carrier.", "The chemical potentials rest on energies at 0 K in r²SCAN, by our DFT code, of the elements, the host and any competing phases, each relaxed within its symmetry and searched for lower magnetic states in small cells. Those phases were picked from lists of known and predicted crystals by earlier calculations and learned potentials' estimates, so one may have been missed. Unmeasured cells that seem to be only the host with a little of the guest weren't counted."], "on HSE06": ["Our DFT code then relaxed the perfect cell and ten of the defect's structures in HSE06, on the same lattice. The perfect cell's atoms hardly moved. The valence-band top is the perfect cell's highest level, moved by HSE06's step from its k-point to the true top, and the gap of 3.3 eV is HSE06's by our DFT code.", "At each structure's end our DFT code searched for a lower electronic state, with the net spin free. The atoms were held in that search, so it can miss a state that is lower only once they have moved. For the states that count it found none more than 0.03 eV lower.", "At a charge of +5 the defect was also relaxed from the structure and spin that it has in DD-RSH-CAM, which gave no clearly lower state that it holds tightly. At a charge of +4 the defect was also relaxed from the structure and spin that it has in DD-RSH-CAM, which gave no clearly lower state that it holds tightly.", "As the Fermi level rises through the gap, the defect's charge seems to go from +7 to +3, then +2, then +1, then 0. (+7/+3) isn't settled: at a charge of +6, a further electron may well be held like the one before it, but this method can't show by how much. Whatever that state's energy, the charges +7 and +5 cross 0.70 eV above the valence-band top and 2.63 eV below the conduction-band bottom. The charge of +3 may not be stable at all, since the state at a charge of +6 may lie lower. (+3/+2) isn't settled, and came out 2.34 eV above the valence-band top and 0.99 eV below the conduction-band bottom. (+2/+1) isn't settled: at a charge of +1, a further electron may well be held like the one before it, but this method can't show by how much. (+1/0) isn't settled: at a charge of +1, a further electron may well be held like the one before it, but this method can't show by how much. It isn't known whether the defect can turn negative.", "Counting from the valence-band top, the study from r²SCAN's energies, in the same gap, has (+7/+5) unsettled at 0.04 eV; (+5/+4) at 0.29 eV; (+4/+3) at 0.72 eV; (+3/+2) at 2.30 eV; (+2/+1) not settled; (+1/0) not settled. Not all of that study's levels are settled.", "At a charge of +3, with four unpaired electrons and 86% of the atoms' spin on one Mn, it has 4 O at 1.84 Å. At a charge of +2, with three unpaired electrons and 89% of the atoms' spin on one Mn, it has 4 O at 1.89 Å. At a charge of +7, with four unpaired electrons and 45% of the atoms' spin on one Mn, it has 4 O at 1.79 to 1.84 Å.", "In HSE06 some of the charge is in a band at a charge of +1, so that state is left out.", "The defect's own relaxation in HSE06 gained 0.99 eV at +7, 0.14 eV at +5, 0.08 eV at +4, 0.03 eV at +3 and 0.02 eV at +2.", "The following capture's numbers are only for information, and aren't settled, since its level isn't. At a charge of +2 the defect can capture a hole from the valence-band top, which frees 2.34 eV. The atoms then move, by 0.8 amu^½ Å in mass-weighted distance, and give 0.57 eV to phonons, so the emission peaks at 1.78 eV. Of that relaxation, 0.26 eV is the correction for the cell's size, mostly for the ions' polarisation beyond it. The motion and its forces are only those within the cell. By the forces that set off that motion, the phonons' mean energy is 77 meV, and so the Huang–Rhys factor is 7.4. That makes the band 0.49 eV wide at half its height in the cold, and 0.52 eV at 300 K. The two states' parabolas cross 1.4 eV up, which is the classical barrier to capture without light. Any error in HSE06's gap passes into these energies.", "Where Mn has a partly filled d or f shell, its levels are less sure, since its starting structures and spins come from semilocal functionals, and a hybrid too can misplace such a shell. At a charge of +7 the correction for the cell's size is −2.1 eV. It takes the charge as a point, and hasn't been tested here at so high a charge, so what rests on that state is less sure than usual. No sure result came of the search for a distortion that traps an electron at a charge of +7, so a lower state at a charge of +6 may have been missed.", "These further numbers aren't settled. A state at a charge of +1 isn't counted, since some of the charge is in a band. If it is counted, then by HSE06's own states, at +7, +5, +4, +3, +2 and +1, (+7/+3) lies 0.64 eV above the valence-band top, and (+2/+1) lies 0.30 eV inside the conduction band. The energy of so spread an electron depends on the cell. At its one k-point, the perfect crystal's lowest empty level lies 0.43 eV above the conduction-band bottom, and the electron gains up to 0.18 eV by exchange with itself.", "In such a compound of Ti, HSE06's gap may be too wide as well as too narrow, and the levels' depths err with it.", "The search can miss holes that are trapped on separate anions, and the hybrid was given a further start for them only where its notes say so, on one choice of atoms. So a state with several holes may lie lower than any here, by some tenths of an eV or more, which would move or add levels on the valence band's side."], "on DD-RSH-CAM": ["Our DFT code then relaxed the perfect cell and ten of the defect's structures in DD-RSH-CAM, on the same lattice. The perfect cell's atoms hardly moved. The valence-band top is the perfect cell's highest level, moved by DD-RSH-CAM's step from its k-point to the true top, and the gap of 4.3 eV is DD-RSH-CAM's by our DFT code. DD-RSH-CAM's share of exact exchange falls from 100% at short range to 18% at long range, which is the inverse of the crystal's electronic permittivity, and is half way between at 0.3 Å. Where a band edge is made of d levels whose shell isn't full, DD-RSH-CAM's gap can be far too wide: by 1 to 3 eV in the monoxides from MnO to NiO (Liu et al., 2020, J. Phys.: Condens. Matter 32, 015502). In our tests it is 0.7 eV too wide in TiO₂, whose shell is empty, and in LiCoO₂, whose cobalt has no moment, it is 6.5 eV where HSE06 gives 4.2.", "A carrier that is widely spread in r²SCAN isn't shown to be localised in the hybrid. Such an electron's level is less sure, and for interstitial 3d metals in Si has come out too shallow.", "At each structure's end our DFT code searched for a lower electronic state, with the net spin free. The atoms were held in that search, so it can miss a state that is lower only once they have moved. For the states that count it found none more than 0.03 eV lower.", "At a charge of +5 the defect was also relaxed from the structure and spin that it has in HSE06, which gave no clearly lower state that it holds tightly. At a charge of +4 the defect was also relaxed from the structure and spin that it has in HSE06, which gave no clearly lower state that it holds tightly.", "As the Fermi level rises through the gap, the defect's charge seems to go from +7 to +3, then +2, then +1, then 0. (+7/+3) isn't settled: at a charge of +6, a further electron may well be held like the one before it, but this method can't show by how much. Whatever that state's energy, the charges +7 and +5 cross 1.48 eV above the valence-band top and 2.79 eV below the conduction-band bottom. The charge of +3 may not be stable at all, since the state at a charge of +6 may lie lower. (+3/+2) isn't settled, and came out 3.19 eV above the valence-band top and 1.08 eV below the conduction-band bottom. (+2/+1) isn't settled, and came out 4.19 eV above the valence-band top and 0.07 eV below the conduction-band bottom. (+1/0) isn't settled: at a charge of 0, a further electron may well be held like the one before it, but this method can't show by how much. It isn't known whether the defect can turn negative.", "Counting from the valence-band top, the study from r²SCAN's energies, in HSE06's gap of 3.3 eV, has (+7/+5) unsettled at 0.04 eV; (+5/+4) at 0.29 eV; (+4/+3) at 0.72 eV; (+3/+2) at 2.30 eV; (+2/+1) not settled; (+1/0) not settled. That puts (+5/+4) 3.04 eV, (+4/+3) 2.61 eV and (+3/+2) 1.03 eV below HSE06's conduction-band bottom. Not all of that study's levels are settled.", "At a charge of +3, with four unpaired electrons and 91% of the atoms' spin on one Mn, it has 4 O at 1.84 Å. At a charge of +2, with three unpaired electrons and 91% of the atoms' spin on one Mn, it has 4 O at 1.88 Å. At a charge of +1, with two unpaired electrons and 70% of the atoms' spin on one Mn, it has 4 O at 1.88 Å. At a charge of +7, with four unpaired electrons and 45% of the atoms' spin on one Mn, it has 4 O at 1.80 to 1.89 Å.", "The defect's own relaxation in DD-RSH-CAM gained 2.00 eV at +7, 1.20 eV at +5, 1.30 eV at +4, 0.08 eV at +3, 0.06 eV at +2 and 0.35 eV at +1.", "The following capture's numbers are only for information, and aren't settled, since its level isn't. At a charge of +2 the defect can capture a hole from the valence-band top, which frees 3.19 eV. The atoms then move, by 0.9 amu^½ Å in mass-weighted distance, and give 0.59 eV to phonons, so the emission peaks at 2.60 eV. Of that relaxation, 0.27 eV is the correction for the cell's size, mostly for the ions' polarisation beyond it. The motion and its forces are only those within the cell. By the forces that set off that motion, the phonons' mean energy is 79 meV, and so the Huang–Rhys factor is 7.5. That makes the band 0.51 eV wide at half its height in the cold, and 0.53 eV at 300 K. The two states' parabolas cross 2.9 eV up, which is the classical barrier to capture without light. Any error in DD-RSH-CAM's gap passes into these energies.", "Where Mn has a partly filled d or f shell, its levels are less sure, since its starting structures and spins come from semilocal functionals, and a hybrid too can misplace such a shell. At a charge of +7 the correction for the cell's size is −1.9 eV. It takes the charge as a point, and hasn't been tested here at so high a charge, so what rests on that state is less sure than usual. No sure result came of the search for a distortion that traps an electron at a charge of +7, so a lower state at a charge of +6 may have been missed.", "These further numbers aren't settled. By DD-RSH-CAM's own states, at +7, +5, +4, +3, +2 and +1, (+7/+3) lies 1.24 eV above the valence-band top.", "The search can miss holes that are trapped on separate anions, and the hybrid was given a further start for them only where its notes say so, on one choice of atoms. So a state with several holes may lie lower than any here, by some tenths of an eV or more, which would move or add levels on the valence band's side."]}, "run_times": ["HSE06 single point, with a search for lower states, in our DFT code, 2 runs (60 to 61 atoms): 207 to 217 s each on 8 vCPUs (AMD EPYC).", "HSE06 relaxation, with a search for lower states, in our DFT code, 12 runs (60 to 61 atoms): 83 to 3,754 s each on 8 vCPUs (AMD EPYC, Intel Xeon).", "HSE06 band edges of the host in our DFT code (5 atoms): 6 s on 16 vCPUs (AMD EPYC).", "DD-RSH-CAM single point, with a search for lower states, in our DFT code, 2 runs (60 to 61 atoms): 321 to 386 s each on 8 vCPUs (AMD EPYC).", "DD-RSH-CAM relaxation, with a search for lower states, in our DFT code, 12 runs (60 to 61 atoms): 120 to 7,257 s each on 8 vCPUs (AMD EPYC, Intel Xeon).", "DD-RSH-CAM band edges of the host in our DFT code (5 atoms): 7 s on 16 vCPUs (AMD EPYC).", "HSE06 single point of a reference in our DFT code (29 atoms): 1,838 s on 8 vCPUs (AMD EPYC).", "r²SCAN single point, with a search for lower states, in our DFT code, 6 runs (60 to 61 atoms): 43 to 178 s each on 8 vCPUs (AMD EPYC).", "r²SCAN single point of a reference in our DFT code (29 atoms): 104 s on 8 vCPUs (AMD EPYC)."]}